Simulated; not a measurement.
{"formula": "YNiAl2", "space_group": "Cmmm", "property": "optical response and colour of a metal", "method": {"name": "r²SCAN", "program": "dft", "known_error": "In our tests on 21 metals, its reflectance near 633 nm missed the measured one by 4 percentage points in the median, but by 19 to 28 in copper, TiN and AuAl₂, and in an earlier test by 38 in VN."}, "notes": ["The spectrum is that of independent particles, without local fields or spin–orbit coupling. The free electrons' damping isn't calculated, but taken as 0.1 eV. The transitions between bands are smeared by 0.1 eV, and their lifetimes, which would smooth peaks and dips, are left out.", "A reflectance is a flat surface's at normal incidence, and the colour is that of its mirror reflection in daylight. They and ε are means over polarisations. The film is free-standing and has that mean ε, and the sunlight is AM1.5G. The sphere is far smaller than the wavelength, and a value for a range is a mean over photon energy. The dip is the lowest clear local minimum from 390 to 750 nm, and its place is only rough.", "The lowest plasmon is taken as the first energy at which ε₁ rises through zero with an ε₂ under 2, or under 5 if that zero is sharp. The strongest peak of energy loss can lie far higher. Over 8 eV ε₁ often grazes zero, so the plasmon can be many eV wide, and another zero could have counted. Its energy hasn't been tested against measurement."], "values": {"unscreened_plasma_energy_of_free_electrons_eV": 5.14, "least_unscreened_plasma_energy_over_polarisations_eV": 2.83, "polarisation_of_plasmon_and_onset": "along c", "lowest_plasmon_eV": 14.32, "interband_onset_eV": null, "reflectance_percent": {"450 nm": 38, "550 nm": 47, "633 nm": 53, "650 nm": 55}, "permittivity_at_633_nm": {"ε1": -4.1, "ε2": 11}, "dip_in_reflectance": {"wavelength_nm": 410, "reflectance_percent": 36}, "interband_ε2": {"0.5 eV": 35, "0.75 eV": 27, "1 eV": 26, "1.25 eV": 20, "1.5 eV": 16, "2 eV": 11, "3 eV": 8.7, "5 eV": 8.4}, "plasmonic_quality_−ε1/ε2_at_633_nm": 0.36, "colour_CIELAB": {"L*": 74, "a*": 1, "b*": 10, "C*": 10}, "sunlight_absorbed_by_an_opaque_piece_percent": 40, "daylight_through_a_10_nm_film_percent": 39, "width_of_hyperbolic_range_eV": 0.0, "absorption_of_a_small_sphere_in_water_um2_per_um3": {"400 to 700 nm": 24, "700 to 1350 nm": 6.1}, "mean_interband_ε2_from_800_to_2500_nm": 24}, "structure": {"cell": {"a": 4.176, "b": 17.599, "c": 4.002}, "sites": [["Y", "4i", 0, 0.3586, 0], ["Ni", "4j", 0, 0.0739, 0.5], ["Al", "2a", 0, 0, 0], ["Al", "2c", 0.5, 0, 0.5], ["Al", "4j", 0, 0.2078, 0.5]], "relaxed_in": "r²SCAN", "starting_structure": "a calculated one from the Open Quantum Materials Database"}, "ground_state": {"method": "r²SCAN", "program": "dft", "energy_above_hull_meV_per_atom": 77, "magnetic_order": "none"}, "notes_on_the_results": {"notes": ["The free electrons' plasma energy is 5.14 eV (5.3 along a, 2.8 along b and 6.5 along c). The plasmon is given for light polarised along c, where the crystal conducts best. That polarisation's ε₁ first rises through zero at 2.43 eV, but with an ε₂ of 6.2 that is too damped to count as a plasmon. The lowest zero that is sharp, or has little loss, is the plasmon at 14.32 eV.", "Up to 8 eV, the mean ε₂ of the transitions between bands has a local peak of 12 at 4.0 eV. For light polarised along c, the ε₂ of the transitions between bands is already over 1 at 0.3 eV, the lowest energy that is looked at, so no onset is given. A clear window, in which it stays under 1 just above the plasmon, is looked for only where the plasmon lies under 5 eV.", "At 633 nm, by axis, ε is −1.8 + 8.5i along a, −5.4 + 18i along b and −4.9 + 7.4i along c. Depending on the polarisation, it reflects 45% along a, 58% along b and 56% along c, a contrast of 14 points by the unrounded values.", "The absorption of a small sphere of it in water has no strong, clear peak between 0.5 and 5 eV, but rises to 62 μm² per μm³ by 5 eV. The sphere's plasmon needs ε₁ near −3.5 and a small ε₂.", "From 0.72 eV to 1.38 eV, ε₁ is negative for one polarisation and positive for another, and that is the widest of several such stretches. But to count as hyperbolic it has to be larger in size than ε₂ in both, and no such range is 0.05 eV wide. Within that stretch it comes nearest at 1.04 eV, where ε is −27 + 32i along a, 6.6 + 35i along b and −35 + 17i along c.", "The remaining notes are on the crystal's structure and ground state.", "The crystal lies 77 meV per atom above another structure of this formula, one from the Materials Project in space group Cmcm."]}, "run_times": {"this_property": ["r²SCAN single point with independent-particle optics (8 atoms, 432 k-points, 216-point k-mesh for the optics, 102 bands, k·p interpolation between the k-points): 84 s on 4 vCPUs (Intel Xeon)."]}}